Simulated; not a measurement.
{"formula": "TlTm(SO4)2", "space_group": "C2/m", "property": "refractive index and optical absorption", "method": {"name": "r²SCAN by independent particles, moved to HSE06's gap, without excitons, local fields, phonons or spin–orbit coupling", "program": "our DFT code", "known_error": "We have no test with 4f electrons held in the core, and in our tests on 54 other crystals with direct gaps over 1.2 eV, it missed the refractive index measured below the gap by 3% on average."}, "notes": ["If p, d or f levels of Tl form a band edge, spin–orbit coupling mixes them, which can shrink the spread between polarisations. The 4f electrons of Tm are held in the core, so every transition from or to them is missing, and the real crystal can absorb light below these onsets.", "The onsets share the error of HSE06's gap. In our tests on 56 compounds of Tl, Pb or Bi, HSE06 without spin–orbit coupling missed the measured gap by 0.5 eV on average, and was usually too wide.", "Coordinates of k are in the reciprocal axes of the conventional cell.", "The remaining notes are on the crystal's structure and ground state.", "Tm is calculated as trivalent, with its 4f electrons held in the core, so their moment and levels are left out. Its PAW file is pslibrary's, regenerated with an added f projector that was set by agreement with VASP.", "Tm's empty 4f level may really lie below the conduction band, and narrow the gap.", "The gap in r²SCAN is usually too narrow, unless a real 4f level lies inside it.", "With spin–orbit coupling a gap in r²SCAN is usually too narrow, so it needn't be nearer the real one than the gap without.", "The ground state's values with spin–orbit coupling are our DFT code's without it, plus the changes that VASP finds in r²SCAN, since our DFT code can't add it with our PAW files that hold 4f electrons in the core."], "caution": "Some of these results are doubtful; see the notes after them.", "values": {"refractive_index_at_long_wavelengths": 1.63, "electronic_permittivity": 2.66, "refractive_index_at_589_nm": 1.65, "refractive_index_at_589_nm_by_polarisation": {"at 7° from a": 1.64, "along b": 1.64, "nearly perpendicular to the ab plane": 1.66}, "birefringence_at_long_wavelengths": 0.022, "birefringence_at_589_nm": 0.023, "abbe_number": 55, "onset_of_direct_absorption_at_1_per_μm_eV": 7.0, "onset_above_band_gap_eV": 0.2, "onset_of_direct_absorption_at_10_per_μm_eV": 7.17, "direct_absorption_at_589_nm_per_μm": 0, "efficiency_of_an_ideal_solar_cell_0.5_μm_thick_by_direct_absorption_percent": 0.0}, "structure": {"cell": {"a": 8.885, "b": 5.429, "c": 8.307, "beta": 93.07}, "sites": [["Tl", "2a", 0, 0, 0], ["Tm", "2c", 0, 0, 0.5], ["S", "4i", 0.3614, 0, 0.7158], ["O", "4i", 0.231, 0, 0.5968], ["O", "4i", 0.3162, 0, 0.8806], ["O", "8j", 0.0457, 0.2784, 0.316]], "relaxed_in": "r²SCAN", "starting_structure": "a calculated one from the Alexandria database"}, "ground_state": {"method": "r²SCAN", "program": "our DFT code", "energy_above_hull_meV_per_atom": 0, "magnetic_order_without_4f_moments": "none"}, "notes_on_the_results": {"notes": ["Every transition is moved up by 0.99 eV, which makes the least direct gap 6.89 eV, as in HSE06. The band gap in HSE06 is 6.79 eV, and without phonons nothing is absorbed between the two.", "The transition across r²SCAN's least direct gap, at the zone-boundary point k = (0, 0, 0.5), is allowed: its Kane energy 2|p|²/m is 1.15 eV, as a mean over polarisations. That is summed over the 2 transitions within about 0.03 eV of the lowest.", "Some polarisation reaches 1 per μm at 6.92 eV, and at 7.09 eV all of them do, a spread of 0.18 eV. The first polarisation lies at 20° from c and the last along b, 90° apart.", "Up to 14 eV, the mean ε₂, smoothed by 0.1 eV, has peaks of 3.8 at 8.9 eV and 2.6 at 11.2 eV.", "Spin–orbit coupling, which is left out, narrows the least direct gap by an estimated 0.31 eV, and may move the onsets by as much.", "The remaining notes are on the crystal's structure and ground state.", "The ground state's band edges weren't searched for again with spin–orbit coupling, so its gap with that may be too wide."]}, "run_times": {"this_property": ["Our DFT code, HSE06 single point with band energies (12 atoms, 30 k-points, bands at 7 k-points): 86 s on 16 vCPUs (Intel Xeon).", "Our DFT code, r²SCAN single point with independent-particle optics (12 atoms, 96 k-points, 48-point k-mesh for the optics, 91 bands, k·p interpolation between the k-points): 62 s on 4 vCPUs (Intel Xeon).", "Our DFT code, r²SCAN single point with independent-particle optics (12 atoms, 96 k-points, 1 k-point for the optics, 33 empty bands): 21 s on 4 vCPUs (Intel Xeon).", "Together these used 28 vCPU-minutes."]}}